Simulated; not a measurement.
{"formula": "SnF4", "space_group": "I4/mmm", "property": "point defect", "of": {"defect": "S on F's site", "site": ["F", "4e", 0, 0, 0.2462]}, "method": {"name": "r²SCAN+rVV10 supercell at one k-point, searched from several starting structures in PBEsol, corrected for its size, and set against HSE06's band edges", "program": "VASP 6.6.1, with our DFT code for the band edges and the permittivity, and pydefect 0.10.1 for the correction", "known_error": "Twenty-four acceptors' levels were 0.26 eV from measured ones on average, and mostly too deep; formation energies were 0.5 eV off for Schottky and Frenkel pairs, nearly all in halides, and a like calculation of neutral oxygen vacancies was 0.8 eV off."}, "notes": ["Charges from +3 to −1 were calculated, in a supercell of 80 atoms whose images lie 11.2 Å apart. There, at one mean-value k-point, away from Γ, VASP relaxed 17 defect structures with PBEsol, and then, with r²SCAN+rVV10, the best at each charge that the defect held. A relaxation stops, often at its first step in the second functional, once it is predicted to gain under 4 meV more in the first or 8 meV in the second, and that gain is counted. One that runs out of steps may have up to 50 meV left. The size correction (after Kumagai and Oba) uses a static permittivity of 4.0 to 10.5 by axis. Of two sites it is on the one that is lowest at a charge of −1, by 0.87 eV in PBEsol. Its other charges were started only there, and on another site its levels may differ.", "Only the nearest neighbours are listed, so longer bonds may be left out.", "The remaining notes are on the crystal's structure and ground state.", "The gap of a halide in r²SCAN+rVV10 is typically 25 to 35% too narrow, by our tests."], "caution": "Some of these results are doubtful; see the notes after them.", "structure": {"cell": {"a": 4.062, "c": 7.67}, "sites": [["Sn", "2a", 0, 0, 0], ["F", "4c", 0, 0.5, 0], ["F", "4e", 0, 0, 0.2462]], "relaxed_in": "r²SCAN+rVV10", "starting_structure": "a measured one from the Crystallography Open Database"}, "values": {"stable_charges": null, "transition_levels": null, "formation_energy_with_fermi_level_at_valence_band_top_eV": null, "formation_energy_with_fermi_level_in_mid_gap_eV": null}, "ground_state": {"method": "r²SCAN+rVV10", "program": "our DFT code", "energy_above_hull_meV_per_atom": 0, "magnetic_order": "none"}, "notes_on_the_results": {"notes": ["The band edges are HSE06's, by our DFT code, 5.7 eV apart. Aligned by the mean electrostatic potential, HSE06's valence-band top lies 1.13 eV below r²SCAN+rVV10's, and its conduction-band bottom 0.36 eV above r²SCAN+rVV10's, whose gap is 4.18 eV with the supercell's settings. These values leave out spin–orbit coupling, which hardly changes the ground state's gap. Unless it is said below, a deep level stays put while those edges move, so its depth changes by that edge's shift.", "The defect's levels aren't settled, since at a charge of +3 the whole cell rearranged. Started from the same rearrangement, the perfect supercell gains nothing that matters in PBEsol, so the rearrangement is the defect's own, and reaches too far for this cell.", "The study goes on without counting those runs of the defect, so none of the numbers below is settled. As the Fermi level rises through the gap, the defect's charge goes from +3 to +2, then +1, then 0, then −1. (+3/+2) lies 2.03 eV above the valence-band top and 3.64 eV below the conduction-band bottom. (+2/+1) lies 2.85 eV above the valence-band top and 2.82 eV below the conduction-band bottom. (+1/0) lies 3.47 eV above the valence-band top and 2.20 eV below the conduction-band bottom. (0/−1) lies 4.27 eV above the valence-band top and 1.40 eV below the conduction-band bottom. A missing state could only deepen the acceptor level.", "At a charge of −1, it has 3 Sn at 2.38 to 2.71 Å and 4 F at 2.73 to 2.90 Å, where F had 1 Sn at 1.89 Å and 4 F at 2.81 Å, and lies 0.8 Å off the site. At a charge of 0, with one unpaired electron and 81% of the atoms' spin on one S, it has 1 Sn at 2.32 Å and 6 F at 2.75 to 2.83 Å, where F had 1 Sn at 1.89 Å and 6 F at 2.81 to 2.87 Å, and lies 0.3 Å off the site. At a charge of +1, it has 2 F at 2.04 Å and 1 Sn at 2.40 Å, where F had 1 Sn at 1.89 Å, and lies 0.3 Å off the site, and 2 F atoms have moved 0.9 Å towards the defect's site. At a charge of +2, with one unpaired electron and 74% of the atoms' spin on one S, it has 2 F at 1.92 Å, where F had 1 Sn at 1.89 Å (of which 1 Sn is now 2.55 Å away), and lies 0.3 Å off the site, and 2 F atoms have moved 1.0 Å towards the defect's site. At a charge of +3, it has 4 F at 1.77 to 2.12 Å, where F had 1 Sn at 1.89 Å (of which 1 Sn is now 2.72 Å away), and lies 0.4 Å off the site, and 4 F atoms have moved 0.9 to 1.1 Å towards the defect's site.", "Formation energy, not settled: 1.70 eV with the Fermi level in mid-gap (−6.01 eV at the valence-band top and 0.94 eV at the conduction-band bottom), under the conditions of growth that favour the defect most, with chemical potentials, counted from the elements at 0 K, of 0.00 eV for S and −2.79 eV for F, in equilibrium with elemental S and solid SnF₃ (structure by analogy). Where the energy is below zero, the defect would form until it had moved the Fermi level.", "At a charge of −1 the defect can capture a hole from the valence-band top, which frees 4.27 eV. Its luminescence isn't settled, since its levels aren't, so these numbers are only for information. The atoms then move, by 9.9 amu^½ Å in mass-weighted distance, and give 2.04 eV to phonons, so the emission peaks at 2.23 eV. Of that relaxation, 0.56 eV is the correction for the cell's size, mostly for the ions' polarisation beyond it. The motion and its forces are only those within the cell. By the forces that set off that motion, the phonons' mean energy is 29 meV, and so the Huang–Rhys factor is 71. That makes the band 0.57 eV wide at half its height in the cold, and 0.80 eV at 300 K. The two states' parabolas cross 0.61 eV up, which is the classical barrier to capture without light. Any error in HSE06's gap passes into these energies.", "At a charge of +3 at least one starting structure didn't settle, or rearranged the whole cell, and is left out.", "These further numbers aren't settled. Another state at a charge of +3 isn't counted, since the whole cell rearranged. If it is counted, then by r²SCAN+rVV10's own states, at +3, +2, +1, 0 and −1, (+3/+2) lies 2.37 eV above the valence-band top.", "The remaining notes are on the crystal's structure and ground state.", "Learned potentials relaxed some other structures of this formula and put them higher, and DFT didn't calculate them, so one may still be lower."]}, "run_times": {"this_property": ["Our DFT code, r²SCAN single point, 2 runs (5 atoms): 4 s (128 k-points) and 6 s (600 k-points) on 4 vCPUs (AMD EPYC).", "Our DFT code, r²SCAN single point with band energies, 3 runs (5 atoms): from 4 s (7×7×7 k-mesh, bands at 4 k-points) to 7 s (128 k-points, bands at 90 k-points) on 4 vCPUs (AMD EPYC), summing to 16 s.", "Our DFT code, HSE06 single point with band energies (5 atoms, 75 k-points, bands at 1 k-point): 8 s on 16 vCPUs (AMD EPYC).", "Our DFT code, r²SCAN DFPT Γ-point phonons, permittivity and Born charges with their ground state (5 atoms, 128 k-points, further k-points of its own for the field's response): 15 s on 4 vCPUs (AMD EPYC).", "pydefect, finite-size charge corrections, 19 runs: 2 to 4 s each on 4 vCPUs (AMD EPYC), summing to 55 s.", "Its runs, timed or not, include those on the perfect crystal, and any on an element, but not those behind its hull of competing phases."]}}